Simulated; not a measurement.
{"formula": "Zr5ZnSb2", "space_group": "I4/mcm", "property": "Mössbauer parameters", "of": {"nucleus": "121Sb"}, "method": {"name": "r²SCAN", "program": "dft", "known_error": "In our tests its isomer shifts missed 16 measured ones by 0.5 mm/s on average, and its quadrupole couplings missed 83 measured ones of various elements, three of them Sb's, by 10% in the median."}, "notes": ["The parameters are for atoms at rest. Velocities are for the γ ray of 37.13 keV. The coupling is eQVzz, for the ground level's tabulated quadrupole moment Q of −543 mb (Stone, IAEA, INDC(NDS)-0833, 2021).", "The isomer shift is against InSb, from the density at the nucleus by a straight line that is fitted to the measured shifts of 16 sites. In our tests that line put InSb itself at +0.47 mm/s, and not at zero. How well it ranks similar crystals hasn't been tested.", "Spin–orbit coupling is left out, which can move the gradients at and beside Sb. In our tests it moved some heavy elements' by next to nothing, and Bi's in Bi₂Se₃ by over half.", "Where the asymmetry is near 1, the signs and Vzz's axis say little."], "values": {"sites": {"Sb": {"isomer_shift_mm_per_s": 2.22, "quadrupole_coupling_mm_per_s": -5.32, "Vzz_1e21_V_per_m2": 12.1, "asymmetry": 0.93, "Vzz_axis": "along c"}}}, "structure": {"cell": {"a": 11.105, "c": 5.547}, "sites": [["Zr", "4b", 0, 0.5, 0.25], ["Zr", "16k", 0.0764, 0.2142, 0], ["Zn", "4a", 0, 0, 0.25], ["Sb", "8h", 0.1633, 0.6633, 0]], "relaxed_in": "r²SCAN", "starting_structure": "a guess, made by putting other elements into another crystal's structure, and relaxing or resizing it with learned potentials"}, "ground_state": {"method": "r²SCAN", "program": "dft", "energy_above_hull_meV_per_atom": 0, "magnetic_order": "none"}, "notes_on_the_results": {"notes": ["By Löwdin's projections, Sb's valence shell holds 1.47 s and 3.76 p electrons, of which the p orbital along the axis of Vzz holds 1.23 electrons, and the two across it 1.27 each on average. These counts move charge from anions to cations, so they compare only between sites with like neighbours, and to about 0.03 electron. In our tests an imbalance of under 0.2 electron followed the gradient poorly. In a few test crystals an s electron was worth about −19 mm/s of shift, and a p electron +1."]}, "run_times": {"this_property": ["r²SCAN single point with electric field gradients, 2 runs (16 atoms): 14 s (320 k-points) and 18 s (648 k-points) on 16 vCPUs (AMD EPYC).", "r²SCAN single point (16 atoms, 320 k-points): 17 s on 16 vCPUs (AMD EPYC).", "Together these used 13 vCPU-minutes."]}}